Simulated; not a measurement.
{"formula": "BaAgZrF7", "space_group": "Pnma", "property": "refractive index and optical absorption", "method": {"name": "r²SCAN by independent particles, moved to HSE06's gap, without excitons, local fields, phonons or spin–orbit coupling", "program": "dft", "known_error": "In our tests on 54 crystals with direct gaps over 1.2 eV, it missed the refractive index measured below the gap by 3% on average, while Abbe numbers were about a quarter too high, and absorption near the edge was often only half the measured."}, "notes": ["The onsets rest on HSE06's gap, which is too narrow in such halides, and leave out excitons, which lower a real edge and so take back part of that error. In our tests on five, that gap lay from 1.5 eV under the measured edge of absorption to 0.3 above it.", "The remaining notes are on the crystal's structure and ground state.", "r²SCAN puts Cu's and Ag's filled d levels too high, so such a compound's gap is typically 1 to 2 eV too narrow, and can close."], "caution": "Some of these results are doubtful; see the notes after them.", "values": {"refractive_index_at_long_wavelengths": 1.58, "electronic_permittivity": 2.51, "refractive_index_at_589_nm": 1.6, "refractive_index_at_589_nm_by_polarisation": {"along a": 1.6, "along b": 1.61, "along c": 1.58}, "birefringence_at_long_wavelengths": 0.021, "birefringence_at_589_nm": 0.022, "abbe_number": 76, "onset_of_direct_absorption_at_1_per_μm_eV": 6.13, "onset_above_band_gap_eV": 0.53, "onset_of_direct_absorption_at_10_per_μm_eV": 8.04, "direct_absorption_at_589_nm_per_μm": 0, "efficiency_of_an_ideal_solar_cell_0.5_μm_thick_by_direct_absorption_percent": 0.0}, "structure": {"cell": {"a": 9.195, "b": 5.592, "c": 11.431}, "sites": [["Ag", "4c", 0.1321, 0.25, 0.0525], ["Ba", "4c", 0.0361, 0.25, 0.6731], ["Zr", "4c", 0.2406, 0.25, 0.357], ["F", "4c", 0.0146, 0.25, 0.3275], ["F", "8d", 0.086, 0.5199, 0.8809], ["F", "8d", 0.1622, 0.014, 0.4804], ["F", "8d", 0.2142, 0.5016, 0.2266]], "relaxed_in": "r²SCAN", "starting_structure": "a guess, made by putting other elements into another crystal's structure, and relaxing or resizing it with learned potentials"}, "ground_state": {"method": "r²SCAN", "program": "dft", "energy_above_hull_meV_per_atom": 2, "magnetic_order": "none"}, "notes_on_the_results": {"notes": ["Every transition is moved up by 1.56 eV, which makes the least direct gap 5.60 eV, as in HSE06. That is also its band gap.", "The transition across r²SCAN's least direct gap, at Γ, is forbidden or nearly so: its Kane energy 2|p|²/m is under 0.01 eV. The first transition at that point whose mean Kane energy is 1 eV or more lies 2.81 eV higher.", "Direct absorption that is under 1 per μm, but can still matter in a thick piece, begins at the least direct gap of 5.60 eV.", "Some polarisation reaches 1 per μm at 6.10 eV, and at 6.22 eV all of them do, a spread of 0.11 eV. By axis, it is first reached at 6.18 eV along a, 6.10 eV along b and 6.22 eV along c. In between, the strongest absorption falls back to 1.9 per μm, at 6.20 eV.", "Up to 13 eV, the mean ε₂, smoothed by 0.1 eV, has peaks of 0.29 at 6.5 eV, 0.46 at 8.1 eV, 2.4 at 10.1 eV and 3.4 at 12.3 eV.", "Spin–orbit coupling, which is left out, narrows the least direct gap by 0.13 eV, and may move the onsets by as much."]}, "run_times": {"this_property": ["HSE06 single point with band energies (40 atoms, 8 k-points, bands at 5 k-points): 42 s on 16 vCPUs (AMD EPYC).", "r²SCAN single point with independent-particle optics (40 atoms, 45 k-points, 344 bands, k·p interpolation between the k-points): 53 s on 16 vCPUs (AMD EPYC).", "r²SCAN single point with independent-particle optics (40 atoms, 45 k-points, 1 k-point for the optics, 110 empty bands): 33 s on 16 vCPUs (AMD EPYC).", "Together these used 34 vCPU-minutes."]}}